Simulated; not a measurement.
{"step": "Si2H6* → SiH3SiH2* + H*", "covered_by": "acac*, 5 in the cell, or 3.1 a nm²", "abbreviations": {"acac": "acetylacetonate, C5H7O2"}, "face": "Ir(111)", "about": "Part of a network of reactions for the thermal atomic layer deposition of Ir on itself. The slab was cut from the crystal at rev-vdW-DF2's lattice (a = 3.859 Å), and is 11.1 Å thick, with its lowest 67% of atoms held. In rev-vdW-DF2's tests of this slab with Cl, CO and an adatom, a finer k-mesh than the energies' moved an energy of adsorption by up to 0.02 eV (1.0%), a wider cell (where the site was the same) by 0.05 eV (2.3%), and more held layers by 0.06 eV (2.9%), where the percentages are of those energies' mean size.", "method": "Plane-wave PAW DFT in our DFT code. rev-vdW-DF2 made the structures and vibrations, from starts that learned potentials proposed, and r²SCAN+rVV10, optB88-vdW and RPBE are single points on those structures. optB88-vdW is close kin to rev-vdW-DF2, so their agreement shows little. RPBE has no dispersion, so it binds large fragments too weakly, to the slab and to each other. A star marks what is adsorbed. Energies are electronic, with no zero-point energy unless they say so. PET-MAD ran with D3 dispersion. The slab is Ir150, with its lowest 100 atoms held, in a cell of 1.61 nm² by 30 Å, with a dipole correction. Its k-mesh is 2×2 shifted for structures and 3×3 shifted for energies, which are extrapolated from a Gaussian smearing of 0.2 eV. Each energy had a search for lower electronic states. rev-vdW-DF2's also tested for a magnet, and the other methods have spin only where it found one. In a bond or a structure the slab's atoms are marked (s) and the layer's (l), and z is from the slab's highest atom under the layer alone. Atoms count as bonded within 1.22 times the sum of their covalent radii plus 0.1 Å, and hollows of different stacking aren't told apart. Wavenumbers are with the slab held still, so by the reduced mass the stretch of a bond to one of its atoms is too low, by up to about half where that atom is much the lighter. The layer is held still too, so the stretch of a heavy atom's bond to one of its light atoms can be several times too low. The layer's copies are spectators, and whatever the equation names is added to them. Every structure has that same count, which stay whole on the slab but are arranged anew, and its energy is taken against the layer alone, as its own search arranged it, which needn't be the lowest way. What is added can squeeze the spectators into the rest of a small cell, which can cost more than on a wide face at this coverage. Only a metal atom that is added, bare or in a complex, may bond to spectators, and not if one of its ligands is their like. Any other bond to one counts as another species, and so as another step. Whether such a layer would form, or last at a process's temperature, isn't tested here. Each reactant and product is at its lowest found, in a cell of its own with the whole layer. But Si2H6* was sought by landing the free molecule, so a lower form may lie behind a barrier. A path may pass through such a form, and the values still count from the given one.", "the_layer_alone_in_rev-vdW-DF2": {"copies_by_their_bonds": {"C to 1 Ir; O to 1 Ir (×2)": 3, "C to 1 Ir (×2); O to 1 Ir (×2)": 2}}, "search": "The learned potential PET-MAD began 18 scans and 40 guesses with the bonds half made, tried tops in 80 further arrangements of the spectators, and refined the lowest. DFT tried 2 of its lowest paths, and a lower one may exist. Moves between sites, of the spectators too, are taken to be faster than the step.", "known_errors": ["Against 15 barriers of small molecules on Ru, Rh, Ir and NiAl, derived from measurements (three are those of functionals that match molecular beams, one of them RPBE), the mean absolute error was 0.41 eV (46% of the mean size) in rev-vdW-DF2, 0.50 (55%) in r²SCAN+rVV10, 0.35 (39%) in optB88-vdW and 0.16 (18%) in RPBE. On average rev-vdW-DF2 put the 7 from the gas 0.56 eV (77%) too low, the 5 splittings on the surface 0.29 eV (31%) too low and the 3 recombinations 0.28 eV (22%) too high. In rev-vdW-DF2, 29 differences between them of over 0.2 eV (0.87 on average) were 58% off, and 86% had the right sign. So rev-vdW-DF2 missed our pass mark (0.2 eV and 25%, with differences under 50% off and 85% right in sign). RPBE met it. Trends between faces are barely tested. No measured case had a halogen, a precursor or a large ligand, or was on Mo or a silicide.", "That check is of clean faces. Among spectators only two values were checked, water's binding among O on Ru and CO's barrier to burning among O on Rh (with 0.44 of a layer, against the measured 0.5), and the mean absolute error was 0.18 eV (20% of the mean size) in rev-vdW-DF2, 0.33 (37%) in r²SCAN+rVV10, 0.18 (21%) in optB88-vdW and 0.27 (30%) in RPBE. These are too few for a pass.", "A lower arrangement may exist. A fragment that is no step's reactant has seldom had such a start.", "Of 161 random states and tops on covered faces, a search twice as long from another seed found one lower by over 0.1 eV for 29 (18%), by 1.12 eV at most, and only a higher one for 25. It found one for 1 of the 2 that had none.", "In 14 random cases with no spin in the narrower cells, VASP's r²SCAN+rVV10 gave the saddles' heights over their two ends within 0.008 eV of this program's on average (1.0% of their mean size), and 0.04 eV at worst."], "outcome": "The top is a saddle that was converged on DFT's forces, with a negative curvature along its mode. DFT relaxations from its two sides gave the structures before and after it. Those could stop at 0.05 eV/Å, so either may be a shelf and no true minimum. The saddle's mode hardly changes the reacting Si–H distance, so it's mainly another motion, such as a turn, a slide or an approach to the slab.", "top_above_the_reactants_eV": {"covered": {"rev-vdW-DF2": 0.59, "r²SCAN+rVV10": 0.44, "optB88-vdW": 0.67, "RPBE": 1.54, "range": "1.10 eV, 136% of their mean size (0.23 eV without RPBE)"}}, "top_above_the_free_molecule_eV": {"covered": {"rev-vdW-DF2": 0.28, "r²SCAN+rVV10": 0.09, "optB88-vdW": 0.24, "RPBE": 1.8, "range": "1.71 eV, 284% of their mean size (0.19 eV without RPBE)", "signs": "agree"}}, "top_above_the_products_eV": {"covered": {"rev-vdW-DF2": 2.04, "r²SCAN+rVV10": 2.36, "optB88-vdW": 1.79, "RPBE": 1.53, "range": "0.83 eV, 43% of their mean size (0.57 eV without RPBE)"}}, "reaction_energy_eV": {"covered": {"rev-vdW-DF2": -1.45, "r²SCAN+rVV10": -1.92, "optB88-vdW": -1.12, "RPBE": 0.01, "range": "1.93 eV, 172% of their mean size (0.80 eV without RPBE)", "signs": "too near zero to tell"}}, "rates": {"about": "By transition-state theory, at kT/h over the highest in free energy of the top and the two sides, with no tunnelling, diffusion or count of equivalent paths. Where two fragments meet, a constant is per site, and is to be multiplied by both coverages. The adsorbate's atoms vibrate harmonically on a rigid slab, with imaginary modes and those under 50 cm⁻¹ raised to that, which understates the entropy of what is loosely bound. They leave out the layer's own vibrations and the entropy of its arrangements.", "°C": [200, 300, 400], "forward": {"rev-vdW-DF2_zero_point_change_to_the_top_eV": -0.05, "rev-vdW-DF2_prefactor_over_the_top_at_300_°C_per_s": "1.2e+11", "log10_rate_constant_per_s": {"rev-vdW-DF2": [5.3, 6.3, 7.0], "r²SCAN+rVV10": [6.9, 7.6, 8.1], "optB88-vdW": [4.4, 5.6, 6.4], "RPBE": [-4.8, -2.1, -0.1], "range": [11.7, 9.7, 8.2], "range_without_RPBE": [2.5, 2.0, 1.7]}}, "backward": {"rev-vdW-DF2_zero_point_change_to_the_top_eV": -0.04, "rev-vdW-DF2_prefactor_over_the_top_at_300_°C_per_s": "2.8e+13", "log10_rate_constant_per_s": {"rev-vdW-DF2": [-7.9, -4.1, -1.5], "r²SCAN+rVV10": [-11.3, -7.0, -3.9], "optB88-vdW": [-5.2, -1.9, 0.4], "RPBE": [-2.5, 0.3, 2.3], "range": [8.8, 7.3, 6.2], "range_without_RPBE": [6.1, 5.1, 4.3]}}, "from_the_gas": {"about": "Of an ideal gas that is trapped at every collision, and then either leaves or takes this step, on 15 sites a nm². It assumes a free way to where the path begins, which may be a ready hole in the layer, so the real chance may be orders of magnitude lower.", "collisions_per_site_and_s_at_10_Pa": [10000.0, 9300.0, 8600.0], "log10_chance_per_collision_if_the_way_in_is_free": {"rev-vdW-DF2": [-6.8, -6.2, -5.7], "r²SCAN+rVV10": [-4.8, -4.6, -4.3], "optB88-vdW": [-6.4, -5.8, -5.4], "RPBE": [-23.0, -19.6, -17.1], "range": [18.2, 15.0, 12.8], "range_without_RPBE": [2.0, 1.6, 1.4]}}}, "in_rev-vdW-DF2": {"apart": {"Si2H6*": "it lies clear of the slab", "H*": "H to 1 Ir", "SiH3SiH2*": "Si to 2 Ir; H to 1 Ir"}, "along_the_path": {"before": {"eV_against_the_top_on_the_structures_mesh": -0.11, "parting_Si5–H7_Å": 1.5, "bonded": "it lies clear of the slab"}, "top": {"eV_against_the_top_on_the_structures_mesh": 0.0, "parting_Si5–H7_Å": 1.56, "bonded": "no bond to the slab"}, "after": {"eV_against_the_top_on_the_structures_mesh": -1.56, "parting_Si5–H7_Å": 2.82, "bonded": "Si to 3 Ir; H to 2 Ir; H to 1 Ir"}}, "at_the_top": {"bonds_to_the_slab_Å": "none, and the nearest contact is 1.99 Å", "own_bonds_Å": {"Si1–H2": 1.5, "Si1–H3": 1.49, "Si1–H4": 1.5, "Si1–Si5": 2.35, "Si5–H6": 1.5, "Si5–H7": 1.56, "Si5–H8": 1.51}, "bader_charge_e": 0.01, "bader_charges_e": {"Si1": 1.86, "H2": -0.65, "H3": -0.65, "H4": -0.65, "Si5": 1.9, "H6": -0.64, "H7": -0.55, "H8": -0.6}, "work_function_eV": {"the_layer_alone": 3.24, "with_it": 3.19}, "wavenumbers_cm-1": "76i 58 88 95 105 194 285 402 413 440 579 589 744 821 839 856 910 921 1633 1952 2093 2112 2118 2198", "to_the_nearest_spectators_Å": ["H3–H(l) 2.21", "Si1–H(l) 2.95", "Si5–O(l) 2.96"], "structure_Å": "Si1 0.00 0.00 4.66; H2 0.28 1.26 5.43; H3 1.31 -0.64 4.35; H4 -0.75 -0.92 5.59; Si5 -1.44 0.55 2.89; H6 -2.52 1.17 3.73; H7 -0.88 1.61 1.90; H8 -2.02 -0.63 2.14; H(l) 2.31 -0.67 2.39; H(l) -0.71 -2.40 3.10; O(l) -3.78 2.10 1.95"}}, "notes": ["Some of the clean face's values are from a cell of another width.", "In RPBE the reactant lies above the free molecule at this structure, so barriers and rates from that state mean little there."], "doubts": ["Some of these results are doubtful; see the notes after them."], "notes_on_the_results": {"doubts": ["On PET-MAD 13 of 56 starts of Si2H6* broke up, so it may split where it reaches the slab, as most of those starts put it in a ready hole in the layer. Its state is only the lowest that stayed whole."]}, "run_times": ["a search for a fragment's layers with the learned potential PET-MAD (276 atoms): 7,503 s on 16 vCPUs (AMD EPYC).", "anneals by molecular dynamics, and relaxations with a learned potential, and not DFT (220 atoms): 168 s on one shared H100.", "relaxations with a learned potential, and not DFT (220 atoms): 5 s on one shared H100.", "rev-vdW-DF2 relaxation of a slab in our DFT code, 5 runs (220 atoms): 433 to 1,259 s each on 16 vCPUs (AMD EPYC, Intel Xeon).", "a run of our DFT code that needed more memory (220 atoms): 724 s on 32 vCPUs (AMD EPYC).", "rev-vdW-DF2 single point on a slab in our DFT code, with a search for lower electronic states (220 atoms): 925 s on 60 vCPUs (Intel Xeon).", "a search for a fragment's poses with the learned potential PET-MAD (158 atoms): 569 s on 16 vCPUs (AMD EPYC).", "a search for a fragment's poses among spectators with the learned potential PET-MAD (228 atoms): 1,217 s on 16 vCPUs (Intel Xeon).", "a search for a step's saddles with the learned potential PET-MAD (228 atoms): 4,340 s on 16 vCPUs (Intel Xeon).", "rev-vdW-DF2 search for a saddle and its ends in our DFT code, with the learned potential PET-MAD choosing the steps (228 atoms): 5,149 s on 16 vCPUs (Intel Xeon).", "rev-vdW-DF2 single point on a slab in our DFT code, with a search for lower electronic states, 2 runs (220 to 228 atoms): 741 to 3,268 s each on 32 vCPUs (AMD EPYC, Intel Xeon).", "r²SCAN+rVV10 single point on a slab in our DFT code, with a search for lower electronic states, 2 runs (220 to 228 atoms): 532 to 545 s each on 32 vCPUs (AMD EPYC).", "optB88-vdW single point on a slab in our DFT code, with a search for lower electronic states, 2 runs (220 to 228 atoms): 162 to 193 s each on 32 vCPUs (AMD EPYC, Intel Xeon).", "RPBE single point on a slab in our DFT code, with a search for lower electronic states, 2 runs (220 to 228 atoms): 128 to 156 s each on 32 vCPUs (AMD EPYC).", "rev-vdW-DF2 single point on a slab in our DFT code, with a search for lower electronic states (220 atoms): 176 s on 16 vCPUs (AMD EPYC).", "rev-vdW-DF2 force constants of an adsorbate by finite differences in our DFT code, 2 runs (228 atoms): 2,284 to 3,858 s each on 16 vCPUs (Intel Xeon)."]}